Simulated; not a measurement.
{"formula": "BaCdS2", "space_group": "Pnma", "property": "surface energy and band edges", "of": {"face": "(1 0 1)", "termination": "half a plane of Cd, with S at 0.83 Å beneath it as cut"}, "method": {"name": "r²SCAN+rVV10 on a slab", "program": "dft"}, "notes": ["The cut leaves half of one plane on each side, and a face that ends in a whole plane can have very different values.", "The slab is bare and stoichiometric. A learned potential (PET-OMat) chose its cut and starting positions, from which r²SCAN+rVV10 relaxed it.", "The remaining notes are on the crystal's structure and ground state.", "The gap in r²SCAN+rVV10 is typically 20 to 30% too narrow, by our tests."], "caution": "Some of these results are doubtful; see the notes after them.", "structure": {"cell": {"a": 7.245, "b": 4.188, "c": 13.873}, "sites": [["Ba", "4c", 0.1296, 0.25, 0.142], ["Cd", "4c", 0.3866, 0.25, 0.8915], ["S", "4c", 0.1113, 0.25, 0.7452], ["S", "4c", 0.233, 0.25, 0.4762]], "relaxed_in": "r²SCAN+rVV10", "starting_structure": "a calculated one from the Materials Project", "slab": {"atoms": 32, "thickness_A": 12.8, "surface_cell": {"a": 4.19, "b": 15.65, "gamma": 90.0}}}, "values": {"surface_energy_J_per_m2": null, "ionisation_energy_eV": null, "electron_affinity_eV": null}, "ground_state": {"method": "r²SCAN+rVV10", "program": "dft", "energy_above_hull_meV_per_atom": 12, "magnetic_order": "none"}, "notes_on_the_results": {"notes": ["More than 3.5 Å below the face, neighbouring atoms move 0.6 Å against each other as the slab relaxes, so it may no longer be a piece of this crystal. So its figures are unreliable, and none is given as a value.", "The cut breaks 6.1 Ba–S (3.16 Å) and 3.1 Cd–S (2.50 Å) bonds per nm², besides 6.1 Cd–S (3.11 Å) contacts, for the two new faces together.", "The remaining notes are on the crystal's structure and ground state.", "The crystal's relaxation moved far from the starting structure.", "Learned potentials relaxed some other structures of this formula and put them higher, and DFT didn't calculate them, so one may still be lower."], "on_the_method": {"known_error": "None applies, since it gives no value."}}, "run_times": {"this_property": ["The learned potential PET-OMat, first guess at the structure, which DFT may not use (16 atoms): 9 s on 4 vCPUs (Intel Xeon).", "The learned potential PET-OMat, screening and relaxations of candidate slabs, 3 runs (at most 128 atoms): from 29 s (1 face) to 5.0 min (13 faces) on 16 vCPUs, summing to 7.0 min.", "r²SCAN+rVV10 relaxation in a fixed cell, 5 runs (cell with vacuum): from 15 s (16 atoms, 12 k-points, 8 steps) to 44 s (48 atoms, 8 k-points, 8 steps) on 16 vCPUs (AMD EPYC), summing to 2.2 min.", "r²SCAN+rVV10 single point, 5 runs (16 atoms): from 12 s (6 k-points, cell with vacuum) to 17 s (40 k-points) on 4 vCPUs (Intel Xeon), summing to 74 s.", "r²SCAN+rVV10 single point, 4 runs (cell with vacuum): from 12 s to 20 s (both of those: 32 atoms, 10 k-points) on 16 vCPUs, summing to 66 s.", "r²SCAN+rVV10 single point with band energies, 2 runs (cell with vacuum): 36 s (32 atoms, 15 k-points, bands at 26 k-points) and 49 s (48 atoms, 10 k-points, bands at 21 k-points) on 16 vCPUs (AMD EPYC).", "r²SCAN+rVV10 single point with band energies, 2 runs (16 atoms, bands at 1 k-point): 13 s (20 k-points) and 15 s (30 k-points) on 4 vCPUs (Intel Xeon).", "HSE06 single point, 2 runs (16 atoms): 17 s (30 k-points) and 19 s (6 k-points, cell with vacuum) on 16 vCPUs (AMD EPYC).", "Together these used 3.4 vCPU-hours.", "These runs were for 3 cuts of its faces together."]}}